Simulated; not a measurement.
{"formula": "K2Mg(CO3)2", "space_group": "R-3m", "property": "relaxed structure and ground state", "method": {"name": "PBE0", "program": "dft", "in_general": "The crystal is relaxed with density functional theory in a plane-wave PAW code, using PBE0, a hybrid functional with a quarter of exact exchange, with spin. DFT starts from a learned potential's guess (PET-MAD or PET-OMat) where that lies near the starting structure, and from the starting structure too where the guess goes far. A few collinear magnetic orders are tried wherever a moment survives, and the relaxation keeps the starting symmetry unless such an order lowers it. All this is at 0 K, for perfectly ordered crystals, without zero-point energy, spin–orbit coupling, a Hubbard U or long-range dispersion forces. Here r²SCAN relaxes each crystal first and searches its magnetic orders. PBE0 then relaxes it again on a coarser k-mesh, and its energy is corrected to the usual mesh by the change that r²SCAN shows between the two. In HSE06, where we tested it, that leaves an error of about 2 meV per atom in an insulator, and up to 20 in a metal. Where both functionals give a crystal no moments and a gap of over 0.15 eV, and r²SCAN shows that the coarser mesh displaces its structure, that is corrected in the same way."}, "structure": {"cell": {"a": 5.152, "c": 17.594}, "sites": [["K", "6c", 0, 0, 0.2108], ["Mg", "3a", 0, 0, 0], ["C", "6c", 0, 0, 0.4029], ["O", "18h", 0.1437, 0.8563, 0.5958]], "relaxed_in": "PBE0", "starting_structure": "a calculated one from the Materials Project", "before_relaxation": {"space_group": "R-3m", "cell": {"a": 5.16, "c": 17.102}, "sites": [["K", "6c", 0, 0, 0.2105], ["Mg", "3a", 0, 0, 0], ["C", "6c", 0, 0, 0.4041], ["O", "18h", 0.1446, 0.8554, 0.5947]]}}, "values": {"volume_Å3_per_atom": 12.26, "density_g_per_cm3": 2.74, "formation_energy_eV_per_atom": -1.968, "band_gap_eV": 7.02, "least_direct_gap_eV": 7.02, "magnetic_order": "none"}, "notes_on_the_results": {"notes": ["Relaxed K₂Mg(CO₃)₂: space group R-3m, 11 atoms in the primitive cell, 12.26 Å³ per atom, 2.74 g/cm³", "Neighbours: K has 9 O (6 at 2.74 and 3 at 2.99 Å), 4 C (3 at 3.12 and 1 at 3.38 Å) and 3 K at 3.36 Å [3 more C at 3.88 Å]. Mg has 6 O at 2.10 Å [MgO₆ octahedron]. C has 3 O at 1.28 Å and 4 K (3 at 3.12 and 1 at 3.38 Å). O has 1 C at 1.28 Å, 1 Mg at 2.10 Å and 3 K (2 at 2.74 and 1 at 2.99 Å). The shortest K–Mg distance is 3.67 Å.", "Formation energy: −1.968 eV per atom, from bcc K (space group Im-3m), hcp Mg (space group P6_3/mmc), graphite (space group P6_3/mmc) and O₂ molecules.", "Magnetism: no moments.", "r²SCAN had relaxed the crystal to 11.98 Å³ per atom.", "Band gap (PBE0): 7.02 eV, direct, at Γ. On this structure r²SCAN's gap is 4.97 eV, and direct."]}, "run_times": {"this_calculation": ["r²SCAN single point, 4 runs (11 atoms): from 4 s (25 k-points) to 8 s (320 k-points) on 4 vCPUs (AMD EPYC), summing to 25 s.", "r²SCAN relaxation (11 atoms, 108 k-points, 6 steps): 8 s on 4 vCPUs (AMD EPYC).", "PBE0 relaxation (11 atoms, 25 k-points, 7 steps): 19 s on 16 vCPUs (Intel Xeon).", "r²SCAN single point with band energies, 2 runs (11 atoms, 108 k-points): 6 s (bands at 65 k-points) and 6 s (bands at 3 k-points) on 4 vCPUs (AMD EPYC).", "PBE0 single point (11 atoms, 50 k-points): 8 s on 16 vCPUs (Intel Xeon).", "Together these used 10 vCPU-minutes."]}}